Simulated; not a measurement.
{"formula": "KLiIrCl6", "space_group": "P-31c", "property": "effective masses", "method": {"name": "r²SCAN+rVV10 without spin–orbit coupling or phonons, as the bare bands' conductivity masses, averaged over each edge's carriers at 300 K", "program": "The DFT code and BoltzTraP2 26.3.1"}, "notes": ["A carrier's mass is the harmonic mean over directions.", "The distance to the next band is the least at one k-point, among the states within 0.1 eV of the edge.", "The masses are averaged over magnetic domains.", "A density-of-states mass is that of one band with both spins which would hold as many carriers.", "Spin–orbit coupling on its heavy atoms can change the masses markedly.", "The moments are held in their order, which a real crystal may have lost at 300 K. Another order, even of nearly the same energy, can halve or double a heavy mass.", "Coordinates of k are in the reciprocal axes of the conventional cell.", "The remaining notes are on the crystal's structure and ground state.", "Without a U, the gap in r²SCAN+rVV10 of a compound with moments on an open d shell can be several times too narrow.", "The magnetic orders were compared without spin–orbit coupling, which is strong on Ir, and can change which is lowest.", "r²SCAN+rVV10 can choose the wrong magnetic order, or give one to a crystal that really has none."], "caution": "Some of these results are doubtful; see the notes after them.", "structure": {"cell": {"a": 6.283, "c": 13.58}, "sites": [["K", "2b", 0, 0, 0], ["Li", "2c", "1/3", "2/3", 0.25], ["Ir", "2d", "2/3", "1/3", 0.25], ["Cl", "12i", 0.022, 0.3757, 0.6505]], "relaxed_in": "r²SCAN+rVV10", "starting_structure": "a calculated one from the Alexandria database"}, "values": {"electron_mass_mₑ": 13, "electron_masses_by_direction_mₑ": {"in the ab plane": 11, "along c": 25}, "electron_density_of_states_mass_mₑ": 8.2, "effective_density_of_conduction_states_at_300_K_per_cm3": 5.9e+20, "conduction_bottom_at": "near k = (0.33, 0, 0)", "distance_to_the_next_conduction_band_of_its_spin_eV": 0.0, "distance_to_the_conduction_bottom_of_the_other_spin_eV": 2.37, "hole_mass_mₑ": 7.0, "hole_masses_by_direction_mₑ": {"in the ab plane": 6.0, "along c": 10}, "hole_density_of_states_mass_mₑ": 4.9, "effective_density_of_valence_states_at_300_K_per_cm3": 2.7e+20, "valence_top_at": "M", "distance_to_the_next_valence_band_of_its_spin_eV": 0.0, "distance_to_the_valence_top_of_the_other_spin_eV": 0.18}, "ground_state": {"method": "r²SCAN+rVV10", "program": "dft", "energy_above_hull_meV_per_atom": 49, "magnetic_order": "ferromagnetic", "kind_of_order_is_decided_in_this_method": false}, "notes_on_the_results": {"notes": ["The conduction band comes within 0.02 eV of its bottom at M too.", "The gap of these bands, 0.15 eV, is well under HSE06's, 1.28, so their edges may be other states than the real ones, or have other shapes.", "The remaining notes are on the crystal's structure and ground state.", "The magnetic order is undecided, since the lowest states are too close to rank with confidence.", "A distortion to a lower symmetry strains the crystal by up to 0.9% and shifts atoms by up to 0.06 Å, which is averaged out in the structure that is given."], "on_the_method": {"known_error": "We have no test on magnets or on bands as narrow as its electrons' and holes', whose masses depend strongly on the functional, and whose real carriers often hop as small polarons."}}, "run_times": {"this_property": ["r²SCAN+rVV10 single point with band energies, 6 runs (18 atoms, 96 k-points, spin-polarised): from 16 s (bands at 1 k-point) to 1.9 min (bands at 320 k-points) on 16 vCPUs (Intel Xeon), summing to 7.3 min.", "BoltzTraP2, band interpolation and Boltzmann transport (18 atoms, 10 bands, 510 irreducible k-points): 5 s on 4 vCPUs (Intel Xeon).", "Together these used 2.0 vCPU-hours."]}}